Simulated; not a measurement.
{"film": "amorphous In–Zn oxide (In:Zn = 2:1)", "defect": "an oxygen vacancy", "method": "Plane-wave PAW DFT in VASP 6.6.1, with the potentials In_d, Ga_d_GW, Zn, O and H, at 450 eV, in a periodic amorphous cell of about 72 metal atoms, made self-consistent at the one k-point (¼, ¼, ¼). Each run begins with a rough one in PBEsol, which in a charged cell gives a BRMIX warning, as it starts from neutral atoms. Every run is a single point at a structure that r²SCAN relaxed in our DFT code, in a cell that a learned potential had quenched. A defect's structure is a minimum from a search about one site. It needn't be the lowest there, nor its charge the stable one. The cell has one defect for about 100 O, and a uniform background cancels any charge. Its O are matched to the perfect film's by the least movement, which also names any vacant site, and a distance from the defect is from the nearest of that site and its H. r²SCAN and LAK are meta-GGAs, and HSE06 is a screened hybrid. A shift is a core electron's binding energy, as XPS sees it, less its element's mean in the perfect cell. An initial-state shift has no hole, and is that of the depth of r²SCAN's 1s level, for the metals too. A shift with the hole comes from the cost in total energy of taking an electron from one atom's O 1s, In 3d, Ga 2p or Zn 2p shell and out of the cell, while the valence electrons relax, without spin, and the atoms and the other core electrons are held. That cost less the 1s level's depth is set against its mean over eight O, or two atoms of that metal, drawn at random from the perfect cell, and the difference is added to the initial-state shift. A defect's cell is aligned with the perfect one on the levels of the half of the atoms that lie furthest from the defect. The atoms described are any hydroxyl's O, the nearest metal to any H on metal and, where electrons are trapped, the nearby metal or pair of metals whose spheres gain most s electrons in r²SCAN. Beside an H, those must also match the metals that hold the electrons in our DFT code. If that leaves no O or no metal, the most changed one is added, which is that within 4 Å whose 1s level the defect moves most, up or down. In, Ga and Zn count as bonded to O within 2.65, 2.35 and 2.5 Å, and to H within 2.45, 2.2 and 2.25, and H to O within 1.3.", "film's_making": "The film is modelled by 8 cubic, periodic and stoichiometric cells of 168 atoms, with no surface and no hydrogen of their own. A learned potential cooled each from a melt, at 30 K/ps from 1,900 to 700 K, at no pressure. Most compositions were cooled more slowly, but those like this one then tend to crystallise. r²SCAN relaxed the cells to zero pressure, though a cube keeps a shear stress of about 1 GPa, and aged them: it put a vacancy (neutral, and +2) or a proton at each O, or a hydride beside each metal atom, relaxed, undid that and relaxed again, and kept any form that was over 0.04 eV lower with no O–O or metal–metal bond. A wider search can still find lower ones. A sputtered or ALD film isn't made so, and its structure may differ.", "known_errors": "An initial-state shift can have the wrong sign beside a defect: in our first 450 or so defects, r²SCAN's hole added 0.4 to 1.0 eV at a hydroxyl, and took 0.3 to 1.0 eV from a metal with trapped electrons, 0.2 ± 0.1 from a hydride's metal and 0.1 ± 0.2 from an O beside a vacancy. Beside a charged defect that was alone, with no free carriers, the shifts would be roughly 0.2 eV higher for each positive charge and lower for each negative one, which can be 100% of them, and that isn't added. The few drawn atoms leave the zero of the shifts with a hole unsure by about 0.04 eV, or 8% of a shift of 0.5 eV. In five defects' cells, a cutoff of 600 eV or four k-points moved r²SCAN's shifts by at most 0.01 eV, or 2% of their mean size. Between gases, such shifts were within about 5% of those of PySCF with all electrons, though each metal had only two or three gases. No larger cell was tried, and no second code has repeated a film.", "lab_check": "Against hydroxyls' measured O 1s shifts in eight crystalline hydroxides and oxyhydroxides, r²SCAN's were 14% (0.16 eV) off on average, mostly too small, which passes our bar of 25%. LAK's and HSE06's were 12% off. In amorphous InGaZnO₄, ZnGa₂O₄ and ZnAl₂O₄, seven separations of O 1s from a metal's line, less the same in that metal's own oxide, were 92% (0.23 eV) off in r²SCAN, which misses that bar, though the sources themselves scatter by 0.1 to 0.3 eV. The shifts of metal–metal bonds in GaSe and InSe had the right sign and were 33% too small, but are too few for a test. No shift at a vacancy or a hydride was checked.", "series": "XPS shifts: oxygen vacancies in amorphous In–Zn oxide (In:Zn = 2:1)", "cell": {"name": "cell 6, site 154", "atoms_with_no_defect": "In48 Zn24 O96", "side_Å": 13.01, "film's_density_g/cm³": 6.48}, "charge": "0", "metals_about_the_vacant_site_in_the_perfect_film": "In3", "atoms_within_4_Å_of_the_defect_or_described_below,_by_their_numbers_in_this_cell,_xyz_in_Å": "the vacant site: 0.00 0.00 0.00; In 2: 0.32 -0.56 -1.58; In 32: -1.18 1.65 -0.52; O 90: -2.64 0.49 0.79; O 159: -0.55 2.35 1.42; O 164: 2.26 1.08 -1.46; O 92: -0.90 -2.52 1.43; O 81: -1.30 -2.02 -2.04; O 108: 1.97 -1.91 -1.93; O 74: 2.89 -1.17 1.46; In 33: -2.66 -1.52 1.57; O 146: -0.12 3.13 -1.59; O 122: 0.36 0.36 -3.47; O 151: -2.20 1.10 -2.55; In 46: -0.84 -3.43 -0.46; O 73: 0.15 -0.90 3.53; In 24: -3.12 -0.73 -1.99; In 28: -2.18 1.60 2.65; Zn 61: 3.30 -0.45 -1.93; In 7: 2.84 -2.71 0.06; In 6: 2.17 -0.44 3.27", "about_this_form": ["In r²SCAN this form's highest filled level lies over the conduction edge or within 0.3 eV of it, so in a larger cell the band may take its electrons."], "atoms": [{"line": "O 1s of atom 122", "is": "the most changed O within 4 Å", "neighbours_(and_how_many_O_each_metal_has)": "Zn at 1.99 Å (4 O), In at 2.09 Å (6 O), In at 2.11 Å (4 O), In at 2.22 Å (6 O)", "from_the_defect_Å": 3.51, "in_the_perfect_film": "Zn at 1.99 Å (4 O), In at 2.03 Å (5 O), In at 2.09 Å (6 O), In at 2.23 Å (6 O)", "moved_from_there_Å": 0.05, "initial-state_shift_in_r²SCAN_eV": -0.25, "of_which_the_change_from_the_perfect_film_eV": -0.32, "shift_with_the_hole_eV": {"r²SCAN": -0.2, "LAK": -0.23, "HSE06": -0.25}}, {"line": "In 3d of atom 2", "is": "a metal with a share of the trapped electrons", "neighbours": "O at 2.11, 2.16, 2.23 and 2.54 Å; nearest metal In at 2.87 Å", "from_the_defect_Å": 1.7, "in_the_perfect_film": "O at 2.03, 2.04, 2.08, 2.11 and 2.64 Å; nearest metal Zn at 2.92 Å", "moved_from_there_Å": 0.38, "s_electrons_gained_in_r²SCAN": 0.16, "initial-state_shift_in_r²SCAN_eV": 0.2, "of_which_the_change_from_the_perfect_film_eV": 0.05, "shift_with_the_hole_eV": {"r²SCAN": -0.51, "LAK": -0.54, "HSE06": -0.59}}, {"line": "In 3d of atom 32", "is": "a metal with a share of the trapped electrons", "neighbours": "O at 2.11, 2.17, 2.20, 2.27 and 2.34 Å; nearest metal In at 2.87 Å", "from_the_defect_Å": 2.09, "in_the_perfect_film": "O at 2.10, 2.15, 2.16, 2.17, 2.24 and 2.28 Å; nearest metal Zn at 3.03 Å", "moved_from_there_Å": 0.15, "s_electrons_gained_in_r²SCAN": 0.07, "initial-state_shift_in_r²SCAN_eV": -0.07, "of_which_the_change_from_the_perfect_film_eV": 0.24, "shift_with_the_hole_eV": {"r²SCAN": -0.61, "LAK": -0.68, "HSE06": -0.71}}], "other_atoms_within_4_Å": {"columns": "the atom (and its neighbours), its distance from the defect in Å, its initial-state shift in r²SCAN, and the change in that from the perfect film, in eV", "rows": ["O 90 (In4) 2.80 0.22 0.07", "O 159 (In3Zn) 2.80 -0.19 -0.07", "O 164 (In3Zn) 2.90 -0.16 0.04", "O 92 (In3) 3.04 -0.30 -0.06", "O 81 (In4) 3.15 0.06 -0.25", "O 108 (In3Zn) 3.35 0.35 -0.05", "O 74 (In3) 3.44 -0.46 -0.16", "In 33 (5 O) 3.45 -0.22 -0.11", "O 146 (In3Zn) 3.51 -0.34 -0.09", "O 151 (In2Zn2) 3.55 0.12 -0.24", "In 46 (5 O) 3.56 -0.32 -0.06", "O 73 (In3) 3.65 -0.64 -0.07", "In 24 (5 O) 3.77 0.09 -0.09", "In 28 (6 O) 3.79 0.07 -0.08", "Zn 61 (4 O) 3.85 -0.06 -0.05", "In 7 (6 O) 3.93 -0.09 0.07", "In 6 (6 O, was 4 O) 3.95 -0.12 -0.28"]}, "initial-state_shifts_in_r²SCAN_of_the_cell's_95_O": {"mean_change_from_the_perfect_film_of_the_11_within_4_Å_eV": -0.11, "greatest_eV": {"here": 0.83, "at_the_same_sites_in_the_perfect_film": 0.66}, "number_over_+0.8_eV": {"here": 1, "at_the_same_sites_in_the_perfect_film": 0}}, "mean_seconds_for_one_hole_on_16_vCPUs,_with_the_last_two_starting_from_r²SCAN's_orbitals": {"the start in PBEsol": 240, "r²SCAN": 578, "LAK": 578, "HSE06": 2631}, "run_times": ["r²SCAN ground state, with core levels and field gradients, in VASP, 2 runs (167 to 168 atoms): 589 to 682 s each on 16 vCPUs (AMD EPYC, Intel Xeon).", "single points with a core hole in r²SCAN, then LAK, then HSE06, in VASP, 3 runs (167 atoms): 3,481 to 4,333 s each on 16 vCPUs (AMD EPYC).", "LAK ground state, with core levels and field gradients, in VASP (167 atoms): 850 s on 16 vCPUs (Intel Xeon).", "HSE06 ground state, with core levels and field gradients, in VASP (167 atoms): 2,296 s on 16 vCPUs (Intel Xeon)."]}